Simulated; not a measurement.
{"formula": "Mg2Ag8Au", "space_group": "C2/m", "property": "Bader charges", "method": {"name": "r²SCAN, with Bader's analysis of the density", "program": "our DFT code", "known_error": "In our tests on over 100 crystals, our DFT code's and VASP's mean charges of an element differed by 0.01 e in the median, and by about 0.3 e at most, in perchlorates, where our DFT code's match a calculation with all the electrons."}, "notes": ["Sites are numbered by element in the order of the structure's list, and are given only where an element's atoms differ by 0.05 e or more.", "A Bader charge is not an oxidation state: in a salt it's usually smaller, and in an alloy it also counts how the atoms share the space.", "Our own script averages the atoms' charges, and gives any maximum of the density on a bond between two like atoms of a non-metal or metalloid to those atoms.", "Electrons between the atoms, as in an electride, count as an atom's unless the density has a maximum there.", "The values leave out spin–orbit coupling."], "values": {"mean_charges_e": {"Mg": 1.55, "Ag": -0.34, "Au": -0.4}, "charges_of_unlike_sites_e": {"Ag1": -0.46, "Ag2": -0.38, "Ag3": -0.44, "Ag4": -0.08}, "mean_basin_volumes_Å3": {"Mg": 6.3, "Ag": 19.9, "Au": 20.2}}, "structure": {"cell": {"a": 14.815, "b": 4.123, "c": 6.553, "beta": 106.13}, "sites": [["Mg", "4i", 0.2766, 0, 0.3508], ["Ag", "4i", 0.0926, 0, 0.4524], ["Ag", "4i", 0.1796, 0, 0.9074], ["Ag", "4i", 0.3604, 0, 0.8146], ["Ag", "4i", 0.4571, 0, 0.2738], ["Au", "2a", 0, 0, 0]], "relaxed_in": "r²SCAN", "starting_structure": "a calculated one from the Alexandria database"}, "ground_state": {"method": "r²SCAN", "program": "our DFT code", "energy_above_hull_meV_per_atom": 59, "magnetic_order": "none"}, "run_times": {"this_property": ["Our DFT code, r²SCAN single point with Bader charges (11 atoms, 450 k-points): 18 s on 16 vCPUs (Intel Xeon)."]}}